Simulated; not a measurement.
{"formula": "Cr2AsP", "space_group": "Pmmn", "property": "magnetic moments under pressure", "method": {"name": "r²SCAN, from cells of slightly less and more volume with the shape and atoms relaxed, at 0 K", "program": "dft", "known_error": "In our tests of r²SCAN on three strongly magnetic metals, the net moment's fall with pressure was within 12% of the measured one in two of them, but three times too small in YFe₂, and in 29 crystals whose d ln m/d ln V was 1 or more, another meta-GGA found no magnetic order in half, and typically differed by a factor of two in the rest."}, "notes": ["r²SCAN can give V, Cr or Mn moments that are too large, or that the real metal lacks, and may then make it far too soft. In one test, on ten metals in which a third or more of the atoms were of those elements and had at least 1 μB, three bulk moduli were 24 to 43% below the measured ones, and the rest within 18%.", "The remaining notes are on the crystal's structure and ground state.", "r²SCAN can give a metal moments that are too large, or that the real one lacks, and can choose the wrong order.", "r²SCAN's large moments on Cr made several metals' volumes over 5% too large in our tests."], "caution": "The crystal's structure or ground state is in some doubt; see the notes after the results.", "structure": {"origin_choice": 2, "cell": {"a": 3.63, "b": 5.604, "c": 6.131}, "sites": [["Cr", "4e", 0.25, 0.001, 0.2299], ["As", "2a", 0.25, 0.25, 0.5825], ["P", "2b", 0.25, 0.75, 0.9069]], "relaxed_in": "r²SCAN", "starting_structure": "a calculated one from the Open Quantum Materials Database"}, "values": {"log_moment_slope_with_log_volume": 0.86, "hydrostatic_bulk_modulus_GPa": 104}, "ground_state": {"method": "r²SCAN", "program": "dft", "energy_above_hull_meV_per_atom": 0, "magnetic_order": "antiferromagnetic"}, "notes_on_the_results": {"notes": ["With 2% less and more volume (steps of 0.02 in ln V), and the shape and atoms relaxed, in the same magnetic order, the pressure changes by +2.15 and −2.02 GPa, which is a bulk modulus of 104 GPa. Each 1% of volume changes a by 0.32%, b by 0.23% and c by 0.45%.", "The integral of the spin density's size, which is 1.57 μB per atom, changes by −1.75% when squeezed and by +1.68% when stretched, so d ln m/d ln V is 0.86.", "The remaining notes are on the crystal's structure and ground state.", "The crystal's relaxation moved far from the starting structure."]}, "run_times": {"this_property": ["r²SCAN relaxation in a fixed cell, 8 runs (16 atoms, 360 k-points, spin-polarised): from 39 s (2 steps) to 66 s (3 steps) on 16 vCPUs (Intel Xeon), summing to 7.2 min."]}}